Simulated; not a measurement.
{"pair": "Ne–Ti", "atomic_numbers": [10, 22], "series": ["Short-range repulsion between Ne and another atom", "Short-range repulsion between Ti and another atom"], "about": "The energy of two neutral atoms as they're pushed together, over that of the separate atoms in the same method. It sets how an ion scatters and slows in plasma etching, sputtering and implantation. Each value is that of the lowest electronic state found with the nuclei at rest. A real collision can be too fast to stay in that state, and can eject electrons, and in a solid the neighbours change the last few eV.", "method": "All-electron calculations in PySCF, spin-unrestricted, with scalar relativity (spin-free X2C), Gaussian nuclei, density fitting and no spin–orbit coupling. The basis is Dyall's uncontracted all-electron triple-zeta one, to which we added even-tempered diffuse functions, and d and f functions in its gaps. It has no counterpoise correction. Of the functionals, r²SCAN is the main one, and only ωB97M-V has a term for dispersion.", "search": "At each distance r²SCAN searched the spins and the numbers of filled σ, π, δ and φ orbitals, in the like double-zeta basis, with real orbitals and the symmetry C2v. It moved one electron at a time, tried the neighbouring distances' configurations and orbitals, and tried opposite spins on the two atoms. The other methods ranked up to twelve of its configurations within 2 eV of its lowest, in that basis. Its own lowest few and each of theirs were then run in the triple-zeta basis, where each method gives its lowest. They all start from r²SCAN's orbitals, so they can miss a state that it puts higher or lacks, as where Hartree–Fock would part the two spins further, or slide into another of the same symmetry. No solution's stability was tested, so one may be a saddle point, and too high. For each free atom, up to eight within 2 eV were run in every method. A d-block atom was also run from every high-spin filling of its s and d orbitals, and of their hybrids. Under about 100 eV, Hartree–Fock then made a like search of its own for the pair, and gives the lower of its two results. MP2 and CCSD(T) weren't run on that search's states.", "correlated_methods": "CCSD(T) is unrestricted MP2 in the triple-zeta basis, plus the difference between CCSD(T) and MP2 in the double-zeta one, without its highest empty orbitals. For the pair it's the lowest over the configurations that are lowest in r²SCAN, ωB97M-V or MP2. A run with an amplitude over 0.6 has broken down, and isn't counted, for the pair or for an atom. CCSD(T) also needs the same Hartree–Fock determinant in both bases. So under 100 eV it isn't given where a jump in the difference between their MP2 correlation energies suggests otherwise, as at about 0.2% of points. MP2 and CCSD(T) correlate all 32 electrons.", "formulas": "ZBL, Kr–C and Molière aren't calculations of this pair. They're the general screened Coulomb formulas that simulators of sputtering and implantation use, with the last two on Firsov's screening length, as in SDTrimSP's manual (Mutzke et al., report IPP 2019-02).", "numerical_checks": "A sample of 89 pairs was searched again, about twice as widely. Atoms with open d shells are the hardest to search, and there is one such atom in 39 of those pairs, and two in 14. Of the sample's 1845 distances, the second search was over 0.05 eV lower at 5 (at worst by 0.08 eV, for Mg–La at 2.2 Å, or 4% of its energy of 2.11 eV), and the first at 4 (at worst by 0.12 eV, for Br–Zr at 2 Å, or 7.1% of its energy of -1.67 eV). At 24 test geometries of 12 pairs, a much finer grid, exact integrals on the same density, and dropping fewer nearly dependent functions each moved r²SCAN's repulsion by at most 0.004 eV, and at most 0.7%.", "lab_check": "This sort of pair hasn't been checked against measurements, which we have only for pairs of noble gases. Pairs of noble gases missed our check against 26 curves of 14 pairs, which were fitted to the scattering of fast beams between 1954 and 1974, and mostly come from one review (Leonas, Sov. Phys. Usp. 15, 266 (1973)). At the middles of those curves, from 0.4 to 78 eV, r²SCAN's closest approach is off by a mean 5.4% (the mark was 5%, the signed mean is +3.7% and the worst 13%), CCSD(T)'s by 5.4% and the ZBL formula's by 9.7%. In its changes between pairs, of a mean 0.61 Å, r²SCAN is off by 21% (the mark was a third), with the right sign in 219 of the 222 over 0.1 Å.", "doubts": ["CCSD(T) puts the free Ti atom's configuration that is lowest in r²SCAN 0.9 eV over another. So the two methods' curves end in unlike atoms, and r²SCAN's last few eV are less sure, as are the formulas' errors against them."], "free_atoms_in_r²SCAN": {"Ne": {"spin": 0, "highest_filled_level_eV": -13.97}, "Ti": {"spin": 4, "highest_filled_level_eV": -2.77, "spin_in_other_methods": {"PBE0": 2, "ωB97M-V": 2, "Hartree–Fock": 2, "MP2": 2, "CCSD(T)": 2}}}, "energies_eV": [{"distance_Å": 0.125, "r²SCAN": 10901.9, "LDA": 10888.2, "PBE0": 10900.7, "ωB97M-V": 10904.4, "Hartree–Fock": 10911.6, "MP2": 10903.8, "CCSD(T)": 10905.2, "ZBL": 10581.3, "Kr–C": 10872.3, "Molière": 10404.4}, {"distance_Å": 0.15, "r²SCAN": 7946.6, "LDA": 7933.6, "PBE0": 7945.4, "ωB97M-V": 7949.1, "Hartree–Fock": 7955.4, "MP2": 7948.6, "CCSD(T)": 7949.8, "ZBL": 7697.4, "Kr–C": 7934.7, "Molière": 7604.6}, {"distance_Å": 0.2, "r²SCAN": 4571.1, "LDA": 4559.7, "PBE0": 4569.8, "ωB97M-V": 4573.0, "Hartree–Fock": 4577.8, "MP2": 4571.8, "CCSD(T)": 4573.1, "ZBL": 4474.5, "Kr–C": 4665.7, "Molière": 4493.8}, {"distance_Å": 0.25, "r²SCAN": 2849.4, "LDA": 2839.3, "PBE0": 2848.2, "ωB97M-V": 2850.7, "Hartree–Fock": 2855.5, "MP2": 2849.2, "CCSD(T)": 2850.5, "ZBL": 2822.0, "Kr–C": 2989.4, "Molière": 2911.6}, {"distance_Å": 0.3, "r²SCAN": 1905.5, "LDA": 1896.3, "PBE0": 1904.3, "ωB97M-V": 1906.5, "Hartree–Fock": 1910.7, "MP2": 1905.0, "CCSD(T)": 1906.2, "ZBL": 1879.5, "Kr–C": 2024.9, "Molière": 2009.3}, {"distance_Å": 0.35, "r²SCAN": 1349.6, "LDA": 1341.4, "PBE0": 1348.5, "ωB97M-V": 1350.5, "Hartree–Fock": 1354.6, "MP2": 1349.4, "CCSD(T)": 1350.4, "ZBL": 1302.9, "Kr–C": 1426.2, "Molière": 1451.1}, {"distance_Å": 0.4, "r²SCAN": 984.3, "LDA": 977.0, "PBE0": 983.2, "ωB97M-V": 985.0, "Hartree–Fock": 989.3, "MP2": 984.2, "CCSD(T)": 985.0, "ZBL": 931.8, "Kr–C": 1034.2, "Molière": 1083.7}, {"distance_Å": 0.45, "r²SCAN": 713.7, "LDA": 707.5, "PBE0": 712.8, "ωB97M-V": 714.5, "Hartree–Fock": 718.1, "MP2": 713.3, "CCSD(T)": 714.4, "ZBL": 683.5, "Kr–C": 767.4, "Molière": 830.0}, {"distance_Å": 0.5, "r²SCAN": 515.8, "LDA": 510.9, "PBE0": 515.2, "ωB97M-V": 516.6, "Hartree–Fock": 519.4, "MP2": 515.4, "CCSD(T)": 516.5, "ZBL": 511.9, "Kr–C": 580.1, "Molière": 648.1}, {"distance_Å": 0.6, "r²SCAN": 281.3, "LDA": 277.4, "PBE0": 280.8, "ωB97M-V": 282.0, "Hartree–Fock": 284.0, "MP2": 281.1, "CCSD(T)": 282.1, "ZBL": 301.9, "Kr–C": 346.9, "Molière": 411.7}, {"distance_Å": 0.7, "r²SCAN": 165.3, "LDA": 161.9, "PBE0": 164.9, "ωB97M-V": 165.7, "Hartree–Fock": 167.2, "MP2": 165.3, "CCSD(T)": 165.7, "ZBL": 187.4, "Kr–C": 217.5, "Molière": 271.7}, {"distance_Å": 0.8, "r²SCAN": 104.3, "LDA": 101.2, "PBE0": 103.6, "ωB97M-V": 104.3, "Hartree–Fock": 106.0, "MP2": 104.4, "CCSD(T)": 104.5, "ZBL": 120.8, "Kr–C": 141.5, "Molière": 183.8}, {"distance_Å": 0.9, "r²SCAN": 69.09, "LDA": 66.32, "PBE0": 68.57, "ωB97M-V": 69.12, "Hartree–Fock": 71.23, "MP2": 69.39, "CCSD(T)": 69.48, "ZBL": 80.24, "Kr–C": 94.79, "Molière": 126.6}, {"distance_Å": 1.0, "r²SCAN": 46.42, "LDA": 43.86, "PBE0": 46.0, "ωB97M-V": 46.48, "Hartree–Fock": 48.97, "MP2": 46.68, "CCSD(T)": 46.89, "ZBL": 54.56, "Kr–C": 65.01, "Molière": 88.41}, {"distance_Å": 1.1, "r²SCAN": 30.78, "LDA": 28.45, "PBE0": 30.42, "ωB97M-V": 30.83, "Hartree–Fock": 33.24, "MP2": 30.95, "CCSD(T)": 31.19, "ZBL": 37.82, "Kr–C": 45.44, "Molière": 62.38}, {"distance_Å": 1.2, "r²SCAN": 20.08, "LDA": 18.02, "PBE0": 19.77, "ωB97M-V": 20.09, "Hartree–Fock": 22.18, "MP2": 20.21, "CCSD(T)": 20.37, "ZBL": 26.66, "Kr–C": 32.25, "Molière": 44.39}, {"distance_Å": 1.3, "r²SCAN": 13.01, "LDA": 11.22, "PBE0": 12.73, "ωB97M-V": 12.98, "Hartree–Fock": 14.72, "MP2": 13.13, "CCSD(T)": 13.18, "ZBL": 19.07, "Kr–C": 23.17, "Molière": 31.82}, {"distance_Å": 1.4, "r²SCAN": 8.433, "LDA": 6.913, "PBE0": 8.213, "ωB97M-V": 8.399, "Hartree–Fock": 9.67, "MP2": 8.581, "CCSD(T)": 8.548, "ZBL": 13.83, "Kr–C": 16.81, "Molière": 22.94}, {"distance_Å": 1.5, "r²SCAN": 5.382, "LDA": 4.264, "PBE0": 5.264, "ωB97M-V": 5.431, "Hartree–Fock": 6.324, "MP2": 5.593, "CCSD(T)": 5.558, "ZBL": 10.14, "Kr–C": 12.3, "Molière": 16.62}, {"distance_Å": 1.6, "r²SCAN": 3.484, "LDA": 2.574, "PBE0": 3.359, "ωB97M-V": 3.482, "Hartree–Fock": 4.207, "MP2": 3.644, "CCSD(T)": 3.589, "ZBL": 7.526, "Kr–C": 9.06, "Molière": 12.1}, {"distance_Å": 1.8, "r²SCAN": 1.487, "LDA": 0.927, "PBE0": 1.47, "ωB97M-V": 1.535, "Hartree–Fock": 2.037, "MP2": 1.693, "CCSD(T)": 1.627, "ZBL": 4.272, "Kr–C": 4.995, "Molière": 6.485}, {"distance_Å": 2.0, "r²SCAN": 0.624, "LDA": 0.32, "PBE0": 0.764, "ωB97M-V": 0.8, "Hartree–Fock": 1.159, "MP2": 0.934, "CCSD(T)": 0.879, "ZBL": 2.515, "Kr–C": 2.799, "Molière": 3.519}, {"distance_Å": 2.2, "r²SCAN": 0.28, "LDA": 0.073, "PBE0": 0.423, "ωB97M-V": 0.498, "Hartree–Fock": 0.759, "MP2": 0.597, "CCSD(T)": 0.561, "ZBL": 1.527, "Kr–C": 1.588, "Molière": 1.929}, {"distance_Å": 2.4, "r²SCAN": 0.136, "LDA": -0.008, "PBE0": 0.271, "ωB97M-V": 0.337, "Hartree–Fock": 0.535, "MP2": 0.407, "CCSD(T)": 0.386, "ZBL": 0.952, "Kr–C": 0.91, "Molière": 1.066}, {"distance_Å": 2.6, "r²SCAN": 0.068, "LDA": -0.034, "PBE0": 0.197, "ωB97M-V": 0.225, "Hartree–Fock": 0.385, "MP2": 0.278, "CCSD(T)": 0.266, "ZBL": 0.607, "Kr–C": 0.525, "Molière": 0.593}, {"distance_Å": 2.8, "r²SCAN": 0.033, "LDA": -0.042, "PBE0": 0.145, "ωB97M-V": 0.142, "Hartree–Fock": 0.275, "MP2": 0.185, "CCSD(T)": 0.178, "ZBL": 0.394, "Kr–C": 0.305, "Molière": 0.332}], "closest_approach": {"about": "The turning point of a head-on collision with that energy in the centre-of-mass frame, by interpolating each method's energies.", "values": [{"energy_eV": 1, "distance_Å": {"r²SCAN": 1.891, "LDA": 1.785, "PBE0": 1.914, "ωB97M-V": 1.925, "Hartree–Fock": 2.064, "MP2": 1.974, "CCSD(T)": 1.953, "ZBL": 2.379, "Kr–C": 2.366, "Molière": 2.422}, "formulas'_errors_in_%_of_r²SCAN's_distance": {"ZBL": 25.8, "Kr–C": 25.1, "Molière": 28.1}, "of_the_methods_but_Hartree–Fock": {"spread_in_%_of_r²SCAN's_distance": 10.0, "against_ZBL": "all stop the atoms closer together"}}, {"energy_eV": 3, "distance_Å": {"r²SCAN": 1.635, "LDA": 1.57, "PBE0": 1.626, "ωB97M-V": 1.634, "Hartree–Fock": 1.688, "MP2": 1.648, "CCSD(T)": 1.643, "ZBL": 1.932, "Kr–C": 1.976, "Molière": 2.053}, "formulas'_errors_in_%_of_r²SCAN's_distance": {"ZBL": 18.2, "Kr–C": 20.9, "Molière": 25.6}, "of_the_methods_but_Hartree–Fock": {"spread_in_%_of_r²SCAN's_distance": 4.8, "against_ZBL": "all stop the atoms closer together"}}, {"energy_eV": 10, "distance_Å": {"r²SCAN": 1.361, "LDA": 1.324, "PBE0": 1.355, "ωB97M-V": 1.36, "Hartree–Fock": 1.392, "MP2": 1.364, "CCSD(T)": 1.364, "ZBL": 1.505, "Kr–C": 1.567, "Molière": 1.661}, "formulas'_errors_in_%_of_r²SCAN's_distance": {"ZBL": 10.6, "Kr–C": 15.2, "Molière": 22.0}, "of_the_methods_but_Hartree–Fock": {"spread_in_%_of_r²SCAN's_distance": 2.9, "against_ZBL": "all stop the atoms closer together"}}, {"energy_eV": 30, "distance_Å": {"r²SCAN": 1.106, "LDA": 1.088, "PBE0": 1.103, "ωB97M-V": 1.106, "Hartree–Fock": 1.126, "MP2": 1.107, "CCSD(T)": 1.109, "ZBL": 1.166, "Kr–C": 1.222, "Molière": 1.318}, "formulas'_errors_in_%_of_r²SCAN's_distance": {"ZBL": 5.4, "Kr–C": 10.4, "Molière": 19.1}, "of_the_methods_but_Hartree–Fock": {"spread_in_%_of_r²SCAN's_distance": 1.9, "against_ZBL": "all stop the atoms closer together"}}, {"energy_eV": 100, "distance_Å": {"r²SCAN": 0.81, "LDA": 0.803, "PBE0": 0.808, "ωB97M-V": 0.81, "Hartree–Fock": 0.814, "MP2": 0.81, "CCSD(T)": 0.81, "ZBL": 0.845, "Kr–C": 0.886, "Molière": 0.965}, "formulas'_errors_in_%_of_r²SCAN's_distance": {"ZBL": 4.4, "Kr–C": 9.5, "Molière": 19.2}, "of_the_methods_but_Hartree–Fock": {"spread_in_%_of_r²SCAN's_distance": 0.9, "against_ZBL": "all stop the atoms closer together"}}, {"energy_eV": 300, "distance_Å": {"r²SCAN": 0.589, "LDA": 0.586, "PBE0": 0.588, "ωB97M-V": 0.589, "Hartree–Fock": 0.59, "MP2": 0.589, "CCSD(T)": 0.589, "ZBL": 0.601, "Kr–C": 0.63, "Molière": 0.675}, "formulas'_errors_in_%_of_r²SCAN's_distance": {"ZBL": 2.1, "Kr–C": 7.0, "Molière": 14.7}, "of_the_methods_but_Hartree–Fock": {"spread_in_%_of_r²SCAN's_distance": 0.5, "against_ZBL": "all stop the atoms closer together"}}, {"energy_eV": 1000, "distance_Å": {"r²SCAN": 0.3975, "LDA": 0.3963, "PBE0": 0.3973, "ωB97M-V": 0.3976, "Hartree–Fock": 0.3983, "MP2": 0.3975, "CCSD(T)": 0.3976, "ZBL": 0.3891, "Kr–C": 0.4055, "Molière": 0.4146}, "formulas'_errors_in_%_of_r²SCAN's_distance": {"ZBL": -2.1, "Kr–C": 2.0, "Molière": 4.3}, "of_the_methods_but_Hartree–Fock": {"spread_in_%_of_r²SCAN's_distance": 0.3, "against_ZBL": "all stop the atoms farther apart"}}, {"energy_eV": 3000, "distance_Å": {"r²SCAN": 0.2441, "LDA": 0.2437, "PBE0": 0.2441, "ωB97M-V": 0.2442, "Hartree–Fock": 0.2444, "MP2": 0.2441, "CCSD(T)": 0.2442, "ZBL": 0.243, "Kr–C": 0.2496, "Molière": 0.2463}, "formulas'_errors_in_%_of_r²SCAN's_distance": {"ZBL": -0.5, "Kr–C": 2.2, "Molière": 0.9}, "of_the_methods_but_Hartree–Fock": {"spread_in_%_of_r²SCAN's_distance": 0.2, "against_ZBL": "all stop the atoms farther apart"}}]}, "momentum_transfer_cross_section": {"about": "The classical scattering integral of 1 − cos θ over the impact area, at that energy in the centre-of-mass frame, by our own quadrature. A calculated curve counts only where it's positive, so the pair's attraction is left out. The nuclear stopping is the energy that the moving atom loses to one at rest, integrated over the impact area, and so is that area times half its loss in a head-on collision. It's for the elements' mean masses, and leaves out electronic stopping.", "values": [{"energy_eV": 100, "area_Å²": {"r²SCAN": 2.56, "LDA": 2.5, "PBE0": 2.55, "ωB97M-V": 2.56, "Hartree–Fock": 2.61, "MP2": 2.56, "CCSD(T)": 2.56, "ZBL": 2.76, "Kr–C": 3.04, "Molière": 3.6}, "formulas'_errors_in_%_of_r²SCAN's_area": {"ZBL": 8.1, "Kr–C": 19.0, "Molière": 40.9}, "nuclear_stopping": {"Ne on Ti": {"energy_in_the_laboratory_eV": 142, "eV_Å²": {"r²SCAN": 152.0, "ZBL": 164.0}}, "Ti on Ne": {"energy_in_the_laboratory_eV": 337, "eV_Å²": {"r²SCAN": 360.0, "ZBL": 389.0}}}}, {"energy_eV": 300, "area_Å²": {"r²SCAN": 1.37, "LDA": 1.35, "PBE0": 1.36, "ωB97M-V": 1.37, "Hartree–Fock": 1.37, "MP2": 1.37, "CCSD(T)": 1.37, "ZBL": 1.46, "Kr–C": 1.6, "Molière": 1.88}, "formulas'_errors_in_%_of_r²SCAN's_area": {"ZBL": 6.6, "Kr–C": 17.3, "Molière": 37.8}, "nuclear_stopping": {"Ne on Ti": {"energy_in_the_laboratory_eV": 426, "eV_Å²": {"r²SCAN": 243.0, "ZBL": 259.0}}, "Ti on Ne": {"energy_in_the_laboratory_eV": 1012, "eV_Å²": {"r²SCAN": 577.0, "ZBL": 615.0}}}}, {"energy_eV": 1000, "area_Å²": {"r²SCAN": 0.655, "LDA": 0.652, "PBE0": 0.655, "ωB97M-V": 0.656, "Hartree–Fock": 0.657, "MP2": 0.655, "CCSD(T)": 0.656, "ZBL": 0.646, "Kr–C": 0.706, "Molière": 0.775}, "formulas'_errors_in_%_of_r²SCAN's_area": {"ZBL": -1.4, "Kr–C": 7.8, "Molière": 18.3}, "nuclear_stopping": {"Ne on Ti": {"energy_in_the_laboratory_eV": 1422, "eV_Å²": {"r²SCAN": 389.0, "ZBL": 383.0}}, "Ti on Ne": {"energy_in_the_laboratory_eV": 3372, "eV_Å²": {"r²SCAN": 922.0, "ZBL": 909.0}}}}, {"energy_eV": 3000, "area_Å²": {"r²SCAN": 0.277, "LDA": 0.276, "PBE0": 0.277, "ωB97M-V": 0.277, "Hartree–Fock": 0.278, "MP2": 0.277, "CCSD(T)": 0.277, "ZBL": 0.271, "Kr–C": 0.291, "Molière": 0.294}, "formulas'_errors_in_%_of_r²SCAN's_area": {"ZBL": -2.1, "Kr–C": 5.0, "Molière": 6.2}, "nuclear_stopping": {"Ne on Ti": {"energy_in_the_laboratory_eV": 4265, "eV_Å²": {"r²SCAN": 493.0, "ZBL": 483.0}}, "Ti on Ne": {"energy_in_the_laboratory_eV": 10116, "eV_Å²": {"r²SCAN": 1170.0, "ZBL": 1150.0}}}}]}, "electronic_states": {"about": "In r²SCAN. The screening is the energy as a share of the bare nuclei's repulsion. The spin is the excess of electrons with one spin over those with the other, or 2S. Where S² is well over S(S + 1), the determinant mixes several spin states, and its spin needn't be the true ground state's. Other methods' spins are given where their lowest configuration's differs. A dipole is positive if the second atom's end is. The next configuration's energy is over the lowest's, and is given only where one that was run lies within 1 eV. It has to differ in its numbers of σ, π, δ or φ electrons, or of doubly filled orbitals.", "values": [{"distance_Å": 0.125, "screening": 0.43, "electrons": "15 σ, 13 π, 4 δ", "spin": 2, "S²": 2.0, "highest_filled_level_eV": -3.54, "dipole_D": -1.17, "spin_in_other_methods": {"LDA": 0, "ωB97M-V": 0, "MP2": 0, "CCSD(T)": 0}, "next_configuration_eV": 0.2, "starts_tried": 11}, {"distance_Å": 0.15, "screening": 0.376, "electrons": "15 σ, 13 π, 4 δ", "spin": 2, "S²": 2.0, "highest_filled_level_eV": -3.48, "dipole_D": -1.21, "spin_in_other_methods": {"LDA": 0, "ωB97M-V": 0, "CCSD(T)": 0}, "next_configuration_eV": 0.24, "starts_tried": 12}, {"distance_Å": 0.2, "screening": 0.289, "electrons": "16 σ, 12 π, 4 δ", "spin": 0, "S²": 0.67, "highest_filled_level_eV": -3.19, "dipole_D": -1.23, "spin_in_other_methods": {"Hartree–Fock": 2, "MP2": 2}, "next_configuration_eV": 0.12, "starts_tried": 8}, {"distance_Å": 0.25, "screening": 0.225, "electrons": "16 σ, 12 π, 4 δ", "spin": 0, "S²": 0.0, "highest_filled_level_eV": -3.64, "dipole_D": 3.03, "starts_tried": 8}, {"distance_Å": 0.3, "screening": 0.18, "electrons": "16 σ, 12 π, 4 δ", "spin": 0, "S²": 0.0, "highest_filled_level_eV": -4.39, "dipole_D": 2.99, "starts_tried": 8}, {"distance_Å": 0.35, "screening": 0.149, "electrons": "16 σ, 12 π, 4 δ", "spin": 0, "S²": 0.0, "highest_filled_level_eV": -4.56, "dipole_D": 2.98, "starts_tried": 8}, {"distance_Å": 0.4, "screening": 0.124, "electrons": "16 σ, 12 π, 4 δ", "spin": 0, "S²": 0.0, "highest_filled_level_eV": -4.46, "dipole_D": 2.87, "starts_tried": 9}, {"distance_Å": 0.45, "screening": 0.101, "electrons": "16 σ, 12 π, 4 δ", "spin": 0, "S²": 0.68, "highest_filled_level_eV": -4.2, "dipole_D": 0.97, "next_configuration_eV": 0.26, "starts_tried": 20}, {"distance_Å": 0.5, "screening": 0.0814, "electrons": "17 σ, 12 π, 3 δ", "spin": 2, "S²": 2.0, "highest_filled_level_eV": -4.1, "dipole_D": 0.88, "starts_tried": 21}, {"distance_Å": 0.6, "screening": 0.0533, "electrons": "17 σ, 12 π, 3 δ", "spin": 2, "S²": 2.0, "highest_filled_level_eV": -3.18, "dipole_D": 1.17, "spin_in_other_methods": {"Hartree–Fock": 4}, "next_configuration_eV": 0.94, "starts_tried": 22}, {"distance_Å": 0.7, "screening": 0.0365, "electrons": "17 σ, 12 π, 3 δ", "spin": 2, "S²": 2.0, "highest_filled_level_eV": -2.57, "dipole_D": 0.97, "spin_in_other_methods": {"Hartree–Fock": 4}, "next_configuration_eV": 0.23, "starts_tried": 22}, {"distance_Å": 0.8, "screening": 0.0263, "electrons": "18 σ, 12 π, 2 δ", "spin": 2, "S²": 2.11, "highest_filled_level_eV": -3.81, "dipole_D": 0.3, "spin_in_other_methods": {"Hartree–Fock": 4}, "next_configuration_eV": 0.07, "starts_tried": 19}, {"distance_Å": 0.9, "screening": 0.0196, "electrons": "18 σ, 12 π, 2 δ", "spin": 2, "S²": 2.08, "highest_filled_level_eV": -3.71, "dipole_D": -0.74, "spin_in_other_methods": {"Hartree–Fock": 4}, "next_configuration_eV": 0.35, "starts_tried": 20}, {"distance_Å": 1.0, "screening": 0.0147, "electrons": "18 σ, 12 π, 2 δ", "spin": 2, "S²": 2.05, "highest_filled_level_eV": -3.61, "dipole_D": -1.54, "next_configuration_eV": 0.62, "starts_tried": 16}, {"distance_Å": 1.1, "screening": 0.0107, "electrons": "18 σ, 12 π, 2 δ", "spin": 2, "S²": 2.04, "highest_filled_level_eV": -3.56, "dipole_D": -1.83, "next_configuration_eV": 0.75, "starts_tried": 21}, {"distance_Å": 1.2, "screening": 0.00761, "electrons": "18 σ, 12 π, 2 δ", "spin": 2, "S²": 2.05, "highest_filled_level_eV": -3.5, "dipole_D": -1.89, "next_configuration_eV": 0.59, "starts_tried": 22}, {"distance_Å": 1.3, "screening": 0.00534, "electrons": "18 σ, 12 π, 2 δ", "spin": 2, "S²": 2.08, "highest_filled_level_eV": -3.46, "dipole_D": -1.93, "next_configuration_eV": 0.24, "starts_tried": 21}, {"distance_Å": 1.4, "screening": 0.00373, "electrons": "18 σ, 13 π, 1 δ", "spin": 2, "S²": 2.19, "highest_filled_level_eV": -3.31, "dipole_D": -2.0, "next_configuration_eV": 0.03, "starts_tried": 21}, {"distance_Å": 1.5, "screening": 0.00255, "electrons": "18 σ, 13 π, 1 δ", "spin": 2, "S²": 2.19, "highest_filled_level_eV": -3.54, "dipole_D": -1.88, "next_configuration_eV": 0.23, "starts_tried": 25}, {"distance_Å": 1.6, "screening": 0.00176, "electrons": "18 σ, 13 π, 1 δ", "spin": 2, "S²": 2.21, "highest_filled_level_eV": -3.56, "dipole_D": -1.82, "next_configuration_eV": 0.18, "starts_tried": 25}, {"distance_Å": 1.8, "screening": 0.000845, "electrons": "17 σ, 14 π, 1 δ", "spin": 4, "S²": 6.0, "highest_filled_level_eV": -2.26, "dipole_D": -2.4, "spin_in_other_methods": {"LDA": 2, "PBE0": 2, "ωB97M-V": 2, "Hartree–Fock": 2, "MP2": 2, "CCSD(T)": 2}, "next_configuration_eV": 0.14, "starts_tried": 23}, {"distance_Å": 2.0, "screening": 0.000394, "electrons": "17 σ, 14 π, 1 δ", "spin": 4, "S²": 6.0, "highest_filled_level_eV": -2.44, "dipole_D": -1.87, "spin_in_other_methods": {"PBE0": 2, "ωB97M-V": 2, "Hartree–Fock": 2, "MP2": 2, "CCSD(T)": 2}, "next_configuration_eV": 0.2, "starts_tried": 20}, {"distance_Å": 2.2, "screening": 0.000194, "electrons": "17 σ, 14 π, 1 δ", "spin": 4, "S²": 6.0, "highest_filled_level_eV": -2.58, "dipole_D": -1.46, "spin_in_other_methods": {"ωB97M-V": 2, "Hartree–Fock": 2, "MP2": 2, "CCSD(T)": 2}, "next_configuration_eV": 0.16, "starts_tried": 20}, {"distance_Å": 2.4, "screening": 0.000103, "electrons": "17 σ, 14 π, 1 δ", "spin": 4, "S²": 6.0, "highest_filled_level_eV": -2.66, "dipole_D": -1.13, "spin_in_other_methods": {"ωB97M-V": 2, "Hartree–Fock": 2, "MP2": 2, "CCSD(T)": 2}, "next_configuration_eV": 0.12, "starts_tried": 20}, {"distance_Å": 2.6, "screening": 5.61e-05, "electrons": "17 σ, 14 π, 1 δ", "spin": 4, "S²": 6.0, "highest_filled_level_eV": -2.71, "dipole_D": -0.83, "spin_in_other_methods": {"ωB97M-V": 2, "Hartree–Fock": 2, "MP2": 2, "CCSD(T)": 2}, "next_configuration_eV": 0.08, "starts_tried": 20}, {"distance_Å": 2.8, "screening": 2.92e-05, "electrons": "17 σ, 14 π, 1 δ", "spin": 4, "S²": 6.0, "highest_filled_level_eV": -2.74, "dipole_D": -0.6, "spin_in_other_methods": {"PBE0": 2, "ωB97M-V": 2, "Hartree–Fock": 2, "MP2": 2, "CCSD(T)": 2}, "next_configuration_eV": 0.06, "starts_tried": 21}]}, "convergence_with_the_basis": [{"distance_Å": 0.25, "r²SCAN_eV": {"double_zeta": 2876.4, "triple_zeta": 2849.4, "quadruple_zeta": 2848.5}, "triple_over_quadruple_in_%": 0.0}, {"distance_Å": 0.6, "r²SCAN_eV": {"double_zeta": 286.8, "triple_zeta": 281.3, "quadruple_zeta": 280.9}, "triple_over_quadruple_in_%": 0.1}, {"distance_Å": 1.1, "r²SCAN_eV": {"double_zeta": 31.13, "triple_zeta": 30.78, "quadruple_zeta": 30.74}, "triple_over_quadruple_in_%": 0.1}, {"distance_Å": 1.6, "r²SCAN_eV": {"double_zeta": 3.463, "triple_zeta": 3.484, "quadruple_zeta": 3.486}, "triple_over_quadruple_in_%": 0.0}], "against_VASP": {"about": "How close VASP's PAW files can come. These are other runs than those above: r²SCAN without spin and with Fermi smearing of 0.3 eV, for the pair and its atoms, so that both codes treat spin and occupations alike. The values are free energies. VASP had its PBE-made files, a cubic box of 11 Å and the stated cutoff. Its error is against PySCF with all electrons, and includes those of its frozen cores, its overlapping spheres, its cutoff and its box, and that of PySCF's basis. The box's reached 3.5% in tests with Cs, at 3 eV. VASP's error is given as a percentage only where the all-electron repulsion is over 3 eV. A null is a run that didn't converge or finish, as VASP's may not where its spheres overlap far.", "values": [{"distance_Å": 0.7, "all_electrons_eV": 164.3, "VASP_eV": {"Ne and Ti at 400 eV": 208.7, "Ne and Ti_pv at 400 eV": 230.9, "Ne_GW and Ti_sv_GW at 900 eV": 223.0}, "error_in_%": {"Ne and Ti at 400 eV": 27.1, "Ne and Ti_pv at 400 eV": 40.6, "Ne_GW and Ti_sv_GW at 900 eV": 35.8}}, {"distance_Å": 0.8, "all_electrons_eV": 103.3, "VASP_eV": {"Ne and Ti at 400 eV": 146.6, "Ne and Ti_pv at 400 eV": 149.0, "Ne_GW and Ti_sv_GW at 900 eV": 132.5}, "error_in_%": {"Ne and Ti at 400 eV": 41.8, "Ne and Ti_pv at 400 eV": 44.2, "Ne_GW and Ti_sv_GW at 900 eV": 28.2}}, {"distance_Å": 0.9, "all_electrons_eV": 68.43, "VASP_eV": {"Ne and Ti at 400 eV": 100.9, "Ne and Ti_pv at 400 eV": 93.81, "Ne_GW and Ti_sv_GW at 900 eV": 80.31}, "error_in_%": {"Ne and Ti at 400 eV": 47.5, "Ne and Ti_pv at 400 eV": 37.1, "Ne_GW and Ti_sv_GW at 900 eV": 17.4}}, {"distance_Å": 1.0, "all_electrons_eV": 45.83, "VASP_eV": {"Ne and Ti at 400 eV": 66.49, "Ne and Ti_pv at 400 eV": 56.76, "Ne_GW and Ti_sv_GW at 900 eV": 49.81}, "error_in_%": {"Ne and Ti at 400 eV": 45.1, "Ne and Ti_pv at 400 eV": 23.8, "Ne_GW and Ti_sv_GW at 900 eV": 8.7}}, {"distance_Å": 1.1, "all_electrons_eV": 30.2, "VASP_eV": {"Ne and Ti at 400 eV": 41.84, "Ne and Ti_pv at 400 eV": 34.03, "Ne_GW and Ti_sv_GW at 900 eV": 31.43}, "error_in_%": {"Ne and Ti at 400 eV": 38.5, "Ne and Ti_pv at 400 eV": 12.7, "Ne_GW and Ti_sv_GW at 900 eV": 4.1}}, {"distance_Å": 1.2, "all_electrons_eV": 19.51, "VASP_eV": {"Ne and Ti at 400 eV": 25.41, "Ne and Ti_pv at 400 eV": 20.59, "Ne_GW and Ti_sv_GW at 900 eV": 19.93}, "error_in_%": {"Ne and Ti at 400 eV": 30.3, "Ne and Ti_pv at 400 eV": 5.6, "Ne_GW and Ti_sv_GW at 900 eV": 2.1}}, {"distance_Å": 1.3, "all_electrons_eV": 12.4, "VASP_eV": {"Ne and Ti at 400 eV": 15.1, "Ne and Ti_pv at 400 eV": 12.72, "Ne_GW and Ti_sv_GW at 900 eV": 12.58}, "error_in_%": {"Ne and Ti at 400 eV": 21.8, "Ne and Ti_pv at 400 eV": 2.6, "Ne_GW and Ti_sv_GW at 900 eV": 1.5}}, {"distance_Å": 1.4, "all_electrons_eV": 7.791, "VASP_eV": {"Ne and Ti at 400 eV": 8.905, "Ne and Ti_pv at 400 eV": 7.995, "Ne_GW and Ti_sv_GW at 900 eV": 7.883}, "error_in_%": {"Ne and Ti at 400 eV": 14.3, "Ne and Ti_pv at 400 eV": 2.6, "Ne_GW and Ti_sv_GW at 900 eV": 1.2}}, {"distance_Å": 1.5, "all_electrons_eV": 4.862, "VASP_eV": {"Ne and Ti at 400 eV": 5.303, "Ne and Ti_pv at 400 eV": 5.059, "Ne_GW and Ti_sv_GW at 900 eV": 4.91}, "error_in_%": {"Ne and Ti at 400 eV": 9.1, "Ne and Ti_pv at 400 eV": 4.0, "Ne_GW and Ti_sv_GW at 900 eV": 1.0}}, {"distance_Å": 1.6, "all_electrons_eV": 3.03, "VASP_eV": {"Ne and Ti at 400 eV": 3.201, "Ne and Ti_pv at 400 eV": 3.189, "Ne_GW and Ti_sv_GW at 900 eV": 3.053}, "error_in_%": {"Ne and Ti at 400 eV": 5.6, "Ne and Ti_pv at 400 eV": 5.2, "Ne_GW and Ti_sv_GW at 900 eV": 0.8}}, {"distance_Å": 1.8, "all_electrons_eV": 1.218, "VASP_eV": {"Ne and Ti at 400 eV": 1.221, "Ne and Ti_pv at 400 eV": 1.295, "Ne_GW and Ti_sv_GW at 900 eV": 1.22}}, {"distance_Å": 2.0, "all_electrons_eV": 0.562, "VASP_eV": {"Ne and Ti at 400 eV": 0.538, "Ne and Ti_pv at 400 eV": 0.596, "Ne_GW and Ti_sv_GW at 900 eV": 0.561}}]}, "run_times": ["a free atom's levels in PySCF, in r²SCAN and then Hartree–Fock, to choose its frozen core, 2 runs (1 atoms): 2 to 5 s each on 16 vCPUs (AMD EPYC).", "all-electron runs of a free atom in PySCF: a search of its configurations in r²SCAN, and then LDA, PBE0, ωB97M-V, Hartree–Fock, MP2 and CCSD(T), 2 runs (1 atoms): 5 to 155 s each on 16 vCPUs (AMD EPYC).", "all-electron runs of the pair at each distance in PySCF: a search of its configurations in r²SCAN, and then LDA, PBE0, ωB97M-V, Hartree–Fock, MP2 and CCSD(T) (2 atoms): 3,380 s on 16 vCPUs (AMD EPYC).", "a search of the pair's configurations, in all-electron Hartree–Fock in PySCF (2 atoms): 582 s on 16 vCPUs (AMD EPYC).", "all-electron runs of a free atom in PySCF, from each high-spin filling of its s and d orbitals: r²SCAN, LDA, PBE0, ωB97M-V, Hartree–Fock, MP2 and CCSD(T) (1 atoms): 157 s on 16 vCPUs (AMD EPYC).", "all-electron r²SCAN single points without spin in PySCF, of the pair and its atoms (2 atoms): 74 s on 16 vCPUs (AMD EPYC)."]}